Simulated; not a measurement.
{"formula": "BaSrMgAsP", "space_group": "Cmc2_1", "property": "orbital make-up of the electronic states", "method": {"name": "r²SCAN+rVV10, with Löwdin's projections of the states", "program": "our DFT code", "known_error": "In our tests on 61 crystals, our DFT code and VASP agreed within 0.05 eV on a centre and 1 point on a share nine times in ten, but another choice of orbitals often changes a share by 10 to 60% of itself, and typically moves a centre by 0.1 eV, or by 0.3 for an early metal's d and 0.7 for a metal's p."}, "notes": ["Our DFT code projects the states on free atoms' orbitals, made orthogonal by Löwdin's method, and our own script averages over energy, so counts and shares are approximate.", "A shell's centre is the mean energy of the middle 80% of its filled states, over all its element's atoms, and its marks are the means around their 10% and 90% points. Its count includes its share of the bonds, so a formally empty shell has one too.", "Energies are from the valence-band top, and states are counted down to −17 eV. A shell may have gaps between its marks, so its centre is a mean and needn't be a level. Weight in a distant band can pull a mark far out, and the centre too.", "The shares of the highest filled and the lowest empty state are means over any states that are degenerate with them. Those within 0.3 eV can differ, since a flatter band nearby can outweigh that state.", "The rest of the states lies in shells that aren't named, such as most elements' outer s, or in no orbital, as between the atoms. Most metals' empty p shells aren't projected on, so their neighbours' counts and shares take in part of that weight.", "The empty d shells of Ba and Sr are projected on for the shares, and not for the counts.", "The d shells of Ba and Sr are wide enough to take in part of the neighbours' states, so their weight in the filled states can be too high.", "These states are calculated without spin–orbit coupling, which would split Ba 5p.", "The remaining notes are on the crystal's structure and ground state.", "The gap in r²SCAN+rVV10 is typically 20 to 30% too narrow, by our tests."], "structure": {"cell": {"a": 4.418, "b": 16.232, "c": 8.15}, "sites": [["Ba", "4a", 0, 0.0512, 0], ["Sr", "4a", 0, 0.1989, 0.3358], ["Mg", "4a", 0, 0.4055, 0.1371], ["As", "4a", 0, 0.1793, 0.705], ["P", "4a", 0, 0.446, 0.8109]], "relaxed_in": "r²SCAN+rVV10", "starting_structure": "a calculated one from the Open Quantum Materials Database"}, "values": {"filled_shells": {"Ba 5p": {"electrons_per_atom": 6.0, "centre_eV": -12.87, "lower_mark_eV": -13.1, "upper_mark_eV": -12.1}, "As 4s": {"electrons_per_atom": 1.8, "centre_eV": -9.43, "lower_mark_eV": -9.7, "upper_mark_eV": -8.6}, "As 4p": {"electrons_per_atom": 5.0, "centre_eV": -1.29, "lower_mark_eV": -2.7, "upper_mark_eV": -0.5}, "P 3p": {"electrons_per_atom": 5.0, "centre_eV": -1.16, "lower_mark_eV": -2.6, "upper_mark_eV": -0.4}}, "shares_within_0.3_eV_of_the_valence_band_top_percent": {"P 3p": 56, "As 4p": 26, "Ba 5d": 8, "Sr 4d": 6, "the rest": 4}, "shares_within_0.3_eV_of_the_conduction_band_bottom_percent": {"Ba 5d": 47, "Sr 4d": 35, "P 3p": 5, "As 4p": 2, "the rest": 11}, "shares_of_the_highest_filled_state_percent": {"P 3p": 68, "As 4p": 17, "Ba 5d": 9, "Sr 4d": 4, "the rest": 3}, "shares_of_the_lowest_empty_state_percent": {"Ba 5d": 50, "Sr 4d": 37, "P 3p": 4, "As 4p": 1, "the rest": 8}}, "ground_state": {"method": "r²SCAN+rVV10", "program": "our DFT code", "energy_above_hull_meV_per_atom": 57, "magnetic_order": "none"}, "notes_on_the_results": {"notes": ["The highest energy at which Ba 5p holds most of the states is −12.57 eV, and the next band begins 2.65 eV above that."]}, "run_times": {"this_property": ["Our DFT code, r²SCAN+rVV10 single point with density of states, 2 runs (10 atoms, 108 k-points, 1,183-point k-mesh for the density of states): 32 to 96 s each on 16 vCPUs.", "Of these, the runs added for the analysis of the shells (methods run: r²SCAN+rVV10) used 26 vCPU-minutes.", "Of these, the runs added for the analysis of the band edges (methods run: r²SCAN+rVV10) used 8.5 vCPU-minutes.", "A calculation may also rest on runs that weren't added for it."]}}